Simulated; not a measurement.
{"formula": "Ti2InN", "space_group": "P6_3/mmc", "property": "lattice thermal conductivity", "of": {"temperature_K": 300}, "method": {"name": "the phonons' Boltzmann equation with three-phonon, four-phonon and isotope scattering but none by electrons, and wave-like tunnelling between branches, on forces from r²SCAN", "program": "The DFT code, phono3py 4.13 and FourPhonon 1.3, with our own scripts for the force constants", "known_error": "In our test on six metals, against the lattice's part in published calculations that have the electrons' scattering, three came within 15% and three were about 2 to 4 times too high, and four carbides and nitrides that we checked for their high values were 4 to 9 times too high."}, "notes": ["The crystal is taken as perfectly ordered, and any mixing of its elements on one kind of site, as in a solid solution, would usually lower the conductivity, and greatly if their masses differ widely.", "The conductivity is a mean over directions, for the perfect lattice as it is at 0 K, whether or not that survives to this temperature.", "The force constants were fitted to the forces in 78 randomly displaced supercells, without the long-range forces of Born charges, which need a gap.", "In r²SCAN the crystal has no gap, or one of under 0.1 eV. Heat that electrons carry, which is most of a good metal's, is left out, and so is their scattering of phonons. In our test, InAs, InSb and black phosphorus, whose calculated gaps are under 0.1 eV, came within 13% of their measured conductivities. Cu, TiC and θ-TaN came within 15% of the lattice's part in published calculations that have that scattering, but W was 4 times as high. Al was about 2 to 3.5 times as high as published even without it.", "The strongest bonds set the cubic forces' share, which says little of a loosely held atom.", "The carriers' medians are weighted by the heat that each mode carries, and that of the free path needn't be the product of the other two. These medians follow whichever modes still carry the heat, so more scattering can raise them.", "The carriers' speed along a direction is only its part that way, and the figures that name no direction are of the mean.", "Branches are counted from the lowest at each wavevector.", "The phonons' mesh has 1,083 wavevectors, and a listed mode's share of the heat is that of all its equivalent wavevectors together. The modes nearest Γ also stand for the longer waves that the mesh misses, so their shares, and those of the lowest frequencies, depend on the mesh.", "The grains' walls are taken to scatter every phonon.", "The heat capacity and the diffusivity too are the vibrations' alone.", "The supercells' electrons are smeared by 0.2 eV, which weakens any anomaly that comes from the Fermi surface.", "Wavevectors q are in the reciprocal axes of the conventional cell."], "values": {"conductivity_W_per_m_K": 19, "conductivity_by_axis_W_per_m_K": {"a": 24, "b": 24, "c": 8.8}, "isotopically_pure_conductivity_W_per_m_K": 19, "conductivity_in_100_nm_grains_W_per_m_K": 12, "lattice_thermal_diffusivity_mm2_per_s": 7.9, "isochoric_heat_capacity_MJ_per_m3_K": 2.41, "heat_carriers": {"median_free_path_nm": 31, "median_speed_km_per_s": 3.0, "median_lifetime_ps": 14, "percent_of_heat_capacity_that_carries_half_the_heat": 4.7}, "heat_carriers_along_the_best_direction": {"median_speed_km_per_s": 2.1, "median_lifetime_ps": 12, "percent_of_heat_capacity_that_carries_half_the_heat": 3.6}, "heat_carriers_along_the_worst_direction": {"median_speed_km_per_s": 2.7, "median_lifetime_ps": 45, "percent_of_heat_capacity_that_carries_half_the_heat": 0.15}, "frequency_below_which_heat_is_carried_cm-1": {"50%": 106, "90%": 217}, "percent_of_heat_by_frequency_cm-1": {"0 to 25": 4, "25 to 50": 18, "50 to 75": 13, "75 to 100": 13, "100 to 125": 14, "125 to 150": 10, "150 to 175": 7, "175 to 200": 7, "200 to 225": 8, "225 to 250": 4, "over 250": 4}, "percent_of_heat_by_branch": {"1": 17, "2": 13, "3": 13, "4": 7, "5": 11, "6": 4, "7 to 24": 35}, "modes_that_carry_the_most_heat": [{"branch": 3, "at": "q = (1/19, 0, 0)", "equivalent_wavevectors": 6, "frequency_cm-1": 41, "speed_km_per_s": 5.8, "lifetime_ps": 77, "percent_of_heat": 4.4}, {"branch": 1, "at": "q = (1/19, 0, 0)", "equivalent_wavevectors": 6, "frequency_cm-1": 25, "speed_km_per_s": 3.6, "lifetime_ps": 210, "percent_of_heat": 4.4}, {"branch": 1, "at": "q = (1/19, 0, 1/3)", "equivalent_wavevectors": 12, "frequency_cm-1": 37, "speed_km_per_s": 3.4, "lifetime_ps": 99, "percent_of_heat": 4.2}, {"branch": 3, "at": "q = (0, 0, 1/3)", "equivalent_wavevectors": 2, "frequency_cm-1": 50, "speed_km_per_s": 6.2, "lifetime_ps": 96, "percent_of_heat": 3.0}, {"branch": 5, "at": "q = (1/19, 0, 1/3)", "equivalent_wavevectors": 12, "frequency_cm-1": 64, "speed_km_per_s": 5.5, "lifetime_ps": 26, "percent_of_heat": 2.9}, {"branch": 2, "at": "q = (1/19, 0, 0)", "equivalent_wavevectors": 6, "frequency_cm-1": 26, "speed_km_per_s": 3.9, "lifetime_ps": 91, "percent_of_heat": 2.4}, {"branch": 2, "at": "q = (1/19, 0, 1/3)", "equivalent_wavevectors": 12, "frequency_cm-1": 39, "speed_km_per_s": 3.4, "lifetime_ps": 45, "percent_of_heat": 1.9}, {"branch": 1, "at": "q = (1/19, 1/19, 1/3)", "equivalent_wavevectors": 12, "frequency_cm-1": 49, "speed_km_per_s": 3.2, "lifetime_ps": 45, "percent_of_heat": 1.3}], "heat_capacity_weighted_anharmonic_linewidth_percent_of_frequency": 0.74, "cubic_forces_at_classical_thermal_displacements_percent_of_harmonic": 14, "four_phonon_percent_of_heat_carrying_phonons_scattering": 7, "tunnelling_percent_of_conductivity": 0}, "structure": {"cell": {"a": 3.072, "c": 14.001}, "sites": [["Ti", "4f", "1/3", "2/3", 0.5795], ["In", "2c", "1/3", "2/3", 0.25], ["N", "2a", 0, 0, 0]], "relaxed_in": "r²SCAN", "starting_structure": "a calculated one from the Materials Project"}, "ground_state": {"method": "r²SCAN", "program": "dft", "energy_above_hull_meV_per_atom": 0, "magnetic_order": "none"}, "notes_on_the_results": {"notes": ["The conductivity would be 11% higher without four-phonon scattering, and 7% lower in the relaxation-time approximation.", "Our own correction for the longest sound waves, which phono3py's mesh samples poorly, gives 10% of the conductivity.", "A separate calculation of its harmonic spectrum, by frozen waves, found no imaginary mode at its own wavevectors."]}, "run_times": {"this_property": ["Drawing of randomly displaced supercells: 1 s on 4 vCPUs (Intel Xeon).", "r²SCAN single point, 82 runs: from 10 s (24 atoms, 48 k-points) to 3.3 min (40 atoms, 30 k-points) on 16 vCPUs, summing to 42 min.", "phono3py and FourPhonon, phonon Boltzmann transport with three-phonon scattering and randomly sampled four-phonon processes, after a fit of force constants to given forces (8 atoms, 1,083 three-phonon q-points): 2.1 min on 16 vCPUs (AMD EPYC).", "Together these used 12 vCPU-hours."]}}